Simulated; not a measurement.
{"formula": "K3YU2Te6", "space_group": "C2/m", "property": "band gap", "method": {"name": "HSE06, without phonons or spin–orbit coupling", "program": "dft", "known_error": "We have no test on such magnets, and in our tests on four magnetic dioxides of actinides HSE06 missed the measured gap by 0.3 eV on average."}, "notes": ["The least direct gap is taken within one spin.", "Spin–orbit coupling, which is left out, splits the 5f bands of uranium, and may change this gap markedly.", "HSE06's band edges were sought on its k-mesh, at points where the ground state's bands lie at or near their edges, and where its own levels pointed to a narrower gap. So a place that symmetry doesn't fix is usually taken from those bands, and is only rough.", "HSE06 with spin–orbit coupling isn't set up here for magnets.", "Coordinates of k are in the reciprocal axes of the conventional cell.", "The remaining notes are on the crystal's structure and ground state.", "A partly filled 5f shell has several states in r²SCAN, and a calculation can end in one that is up to 0.1 eV per atom above the lowest, with another gap and another ranking of the magnetic orders.", "The ground state's moments on uranium are the spins alone, without the orbital moments that spin–orbit coupling brings. The real moments on uranium, and their order, may be quite different, or they may vanish.", "The ground state's two gaps alone don't show whether spin–orbit coupling has inverted the bands.", "r²SCAN+rVV10 can choose the wrong magnetic order, or give one to a crystal that really has none."], "caution": "The crystal's structure or ground state is in some doubt; see the notes after the results.", "structure": {"cell": {"a": 7.889, "b": 13.664, "c": 8.522, "beta": 107.98}, "sites": [["K", "2a", 0, 0, 0], ["K", "4g", 0, 0.3312, 0], ["Y", "2d", 0, 0.5, 0.5], ["U", "4h", 0, 0.1664, 0.5], ["Te", "4i", 0.2462, 0, 0.7166], ["Te", "8j", 0.235, 0.3369, 0.7159]], "relaxed_in": "r²SCAN+rVV10", "starting_structure": "a calculated one from the Alexandria database"}, "values": {"band_gap_eV": 1.25, "gap_type": "indirect", "valence_top_at": "near k = (0.67, 0, −0.33)", "conduction_bottom_at": "zone-boundary point k = (0, 1, 0)", "least_direct_gap_eV": 1.28, "least_direct_gap_at": "zone-boundary point k = (0, 1, 0)", "band_gap_with_spin_orbit_eV": null}, "ground_state": {"method": "r²SCAN+rVV10", "program": "dft", "energy_above_hull_meV_per_atom": 2, "band_gap_eV": 0.32, "band_gap_with_spin_orbit_eV": 0.07, "magnetic_order": "ferromagnetic", "kind_of_order_is_decided_in_this_method": false}, "notes_on_the_results": {"notes": ["Both edges belong to the majority spin.", "The remaining notes are on the crystal's structure and ground state.", "The magnetic order is undecided, since the lowest states are too close to rank with confidence.", "The magnetic order is in doubt, since the runs that ranked the orders may have filled the orbitals differently."]}, "run_times": {"this_property": ["HSE06 single point with band energies (12 atoms, 3×3×3 k-mesh, bands at 6 k-points, spin-polarised): 48 min on 16 vCPUs (Intel Xeon).", "HSE06 single point with band energies (12 atoms, 3×3×3 k-mesh, bands at 6 k-points, spin-polarised): 18 min on 32 vCPUs (Intel Xeon).", "PBEsol+U single point, 2 runs (12 atoms, 8 k-points, spin-polarised): 25 to 50 s each on 4 vCPUs (Intel Xeon).", "PBEsol+U search for the lowest filling of the orbitals (12 atoms, 8 k-points, spin-polarised, light settings): 61 s on 4 vCPUs (Intel Xeon).", "Together these used 22 vCPU-hours."]}}